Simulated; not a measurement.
{"formula": "La3Mg2Co2", "space_group": "C2/m", "property": "relaxed structure and formation energy", "method": {"name": "r²SCAN", "program": "dft", "known_error": "On magnetic metals in our tests, it missed measured formation enthalpies by 0.08 eV per atom and volumes by 2% on average. Its competing phases and elements may have used any of our builds. Put on one zero, their energies agreed within 0.13 meV per atom in nine of ten, but about one magnetic run in fifty ended in another state."}, "notes": ["A learned potential took the relaxation's first steps, and DFT finished it. No distortion of lower symmetry was looked for, except any that an order of spins or orbitals brings, so the crystal may be unstable against one.", "The hull is built from a list of measured and predicted phases of these elements, in the same method. Most of those were relaxed by a learned potential and then loosely by DFT, which in a few left the potential's cell as it was.", "In our tests the cohesive energies of 22 transition metals missed by 0.4 eV per atom on average, and a compound carries its elements' errors in proportion.", "The states at the Fermi level are averaged over about 0.1 eV.", "A label such as La1 counts that element's sites, in the structure's order.", "The formation energy is relative to double hcp La, hcp Mg and ferromagnetic fcc Co (lower in r²SCAN than its usual form).", "Our list of phases has no other structure of this formula, so none was compared.", "r²SCAN puts the magnetic metals Cr, Fe and Co too low in energy beside many of their compounds, so one that has been made can seem unstable, most of all where that element is among its competing phases. In our tests, the formation energies of CoSb, Co₂P, Zr₂Co, HfCo₂, FeGe, FeSi and Cr₃Si lay about 0.1 to 0.2 eV per atom above measured ones, but those of Pt's alloys with Cr or Fe (CrPt₃, FePt, FePt₃ and Fe₃Pt) lay about as far below.", "r²SCAN can give a metal moments that are too large, or that the real one lacks, and can choose the wrong order."], "caution": "Some of these results are doubtful; see the notes after them.", "values": {"formation_energy_eV_per_atom": 0.014, "energy_above_hull_meV_per_atom": 118, "cohesive_energy_eV_per_atom": 3.51, "band_gap_eV": 0.0, "states_at_fermi_level_per_eV_per_atom": 0.76, "unenhanced_sommerfeld_coefficient_mJ_per_K2_per_mol_of_atoms": 1.8, "density_g_per_cm3": 5.11, "volume_Å3_per_atom": 27.05, "magnetic_order": "antiferromagnetic", "kind_of_order_is_decided_in_this_method": true, "net_moment_μB_per_formula_unit": 0.0, "dimensions_of_bonding": 3, "is_polar": false, "nearest_neighbours_Å": {"Co–Co": 2.23, "La–Co": 2.86, "Mg–Co": 2.91}, "neighbours": {"La1": "6 Co (4 at 3.27 and 2 at 3.51 Å), 4 Mg at 3.45 Å and 6 La (2 at 3.86 and 4 at 4.01 Å)", "La2": "3 Co (1 at 2.86 and 2 at 3.07 Å), 5 Mg (2 at 3.35, 1 at 3.39 and 2 at 3.60 Å) and 4 La (2 at 3.86 and 2 at 4.01 Å)", "Mg": "1 Co at 2.91 Å, 1 Mg at 3.05 Å and 7 La at 3.35 to 3.60 Å", "Co": "2 Co at 2.23 Å (120° apart), 6 La at 2.86 to 3.51 Å and 1 Mg at 2.91 Å"}, "lowest_mixture_of_other_formulas": [{"formula": "LaCo", "space_group": "P6_3/mmc", "share_of_atoms": 0.571, "formation_energy_eV_per_atom": -0.07, "structure_is_from": "our own calculations"}, {"formula": "LaMg2", "space_group": "Fd-3m", "share_of_atoms": 0.429, "formation_energy_eV_per_atom": -0.15, "structure_is_from": "the Materials Project"}], "energy_above_that_mixture_meV_per_atom": 118}, "structure": {"cell": {"a": 12.22, "b": 3.859, "c": 8.723, "beta": 112.98}, "sites": [["La", "2a", 0, 0, 0], ["La", "4i", 0.2112, 0, 0.6882], ["Mg", "4i", 0.481, 0, 0.6624], ["Co", "4i", 0.2978, 0, 0.0437]], "relaxed_in": "r²SCAN", "before_relaxation": {"source": "a calculated one from the Alexandria database", "space_group": "P-1", "cell": {"a": 3.847, "b": 5.714, "c": 8.749, "alpha": 108.55, "beta": 93.09, "gamma": 95.58}, "sites": [["La", "1a", 0, 0, 0], ["La", "2i", 0.0764, 0.381, 0.7063], ["Mg", "2i", 0.4821, 0.116, 0.3509], ["Co", "2i", 0.2955, 0.6221, 0.0633]]}}, "notes_on_the_results": {"notes": ["The crystal's relaxation moved far from the starting structure.", "The crystal's relaxation began in space group P-1 with 7 atoms in the primitive cell, and ended within 0.03 Å of the higher symmetry of space group C2/m."]}, "run_times": {"relaxation_and_ground_state": ["The learned potential PET-OMat, first guess at the structure, which DFT may not use (7 atoms): 13 s on 4 vCPUs (AMD EPYC).", "r²SCAN single point, 2 runs (7 atoms): 16 s (192 k-points, light settings) and 22 s (64 k-points, spin-polarised) on 4 vCPUs (AMD EPYC).", "r²SCAN single point, 41 runs (spin-polarised): from 12 s (7 atoms, 216 k-points, light settings) to 1.8 min (14 atoms, 264 k-points) on 16 vCPUs (AMD EPYC), summing to 16 min.", "r²SCAN relaxation, 10 runs (spin-polarised): from 60 s (7 atoms, 240 k-points, 9 steps) to 5.0 min (14 atoms, 112 k-points, 16 steps) on 16 vCPUs (AMD EPYC), summing to 20 min.", "r²SCAN single point with band energies (14 atoms, 280 k-points, bands at 314 k-points, spin-polarised): 1.8 min on 16 vCPUs (AMD EPYC).", "Together these used 10 vCPU-hours."]}}